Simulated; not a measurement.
{"formula": "CoSi3P3", "space_group": "P2_1", "property": "Seebeck coefficient against doping and temperature", "of": {"carriers": "electrons"}, "method": {"name": "Boltzmann equation at a constant relaxation time, on HSE06's bands with spin–orbit coupling, as our own script fitted them to its levels and r²SCAN's", "program": "The DFT code and BoltzTraP2 26.3.1", "known_error": "In our only tests with gaps over 1 eV in r²SCAN, on three oxides and TiCoSb, whose gaps reach 2.2 eV, it fell short of all 14 measured coefficients, typically by a third."}, "notes": ["BoltzTraP2 interpolated the bands from 513 k-points that symmetry leaves distinct, and misses further points near the edges by about 5 meV.", "Each mass is that of one parabolic band with as many electrons and the same conductivity or Seebeck coefficient.", "The values without an axis are for grains of all orientations side by side. In so low a symmetry the axes are the conductivity's principal ones, which are found anew at each doping and temperature.", "While one sign of carrier conducts, the coefficient depends on how the relaxation time changes with energy, and not on its length. The second set of values has scattering in proportion to the density of states, which in doped crystals missed measurements by more, nearly always falling short, and sometimes had the wrong sign.", "The highest power factor is sought among the dopings of 10¹⁷ to 10²¹ per cm³ that give the coefficient the carriers' own sign, and leave the Fermi level within 0.5 eV of the gap.", "Doping only moves the Fermi level in the static crystal's bands, which is crude at 10²¹ per cm³. Phonon drag and polarons are left out, and whether the crystal can be so doped or so heated isn't calculated.", "The remaining notes are on the crystal's structure and ground state.", "The gap in r²SCAN is typically 20 to 30% too narrow, by our tests."], "caution": "Some of these results are doubtful; see the notes after them.", "values": {"net_doping_per_cm3": [1e+18, 1e+19, 1e+20, 1e+21], "seebeck_coefficient_microvolt_per_K": {"300 K": [-594, -397, -213, -73], "600 K": [-694, -496, -301, -125], "900 K": [-744, -545, -348, -160]}, "seebeck_coefficient_with_scattering_by_density_of_states_microvolt_per_K": {"300 K": [-493, -300, -136, -26], "600 K": [-616, -418, -227, -69], "900 K": [-677, -479, -284, -106]}, "seebeck_coefficient_by_axis_microvolt_per_K": {"best conducting": {"300 K": [-606, -408, -219, -67], "600 K": [-694, -495, -299, -118], "900 K": [-738, -540, -343, -152]}, "second": {"300 K": [-583, -387, -208, -80], "600 K": [-697, -499, -305, -132], "900 K": [-748, -549, -352, -163]}, "third": {"300 K": [-578, -382, -198, -79], "600 K": [-692, -494, -301, -137], "900 K": [-754, -556, -360, -178]}}, "conductivity_over_relaxation_time_1e18_per_ohm_m_s": {"300 K": [0.04, 0.4, 3.8, 30], "600 K": [0.032, 0.32, 3.1, 26], "900 K": [0.025, 0.25, 2.5, 22]}, "conductivity_over_relaxation_time_by_axis_1e18_per_ohm_m_s": {"best conducting": {"300 K": [0.063, 0.63, 6.2, 50], "600 K": [0.052, 0.52, 5.1, 42], "900 K": [0.041, 0.41, 4.0, 34]}, "second": {"300 K": [0.037, 0.37, 3.4, 27], "600 K": [0.029, 0.29, 2.8, 24], "900 K": [0.024, 0.24, 2.3, 21]}, "third": {"300 K": [0.019, 0.19, 1.8, 12], "600 K": [0.014, 0.14, 1.4, 11], "900 K": [0.012, 0.12, 1.1, 10]}}, "undoped_seebeck_coefficient_microvolt_per_K": {"900 K": -112}, "undoped_seebeck_coefficient_with_scattering_by_density_of_states_microvolt_per_K": {"900 K": -138}, "undoped_seebeck_coefficient_by_axis_microvolt_per_K": {"best conducting": {"900 K": -91}, "second": {"900 K": -92}, "third": {"900 K": -242}}, "undoped_conductivity_over_relaxation_time_1e18_per_ohm_m_s": {"900 K": 0.00015}, "undoped_conductivity_over_relaxation_time_by_axis_1e18_per_ohm_m_s": {"best conducting": {"900 K": 0.00025}, "second": {"900 K": 0.00014}, "third": {"900 K": 6.3e-05}}, "undoped_carriers_of_each_sign_per_cm3": {"900 K": 3300000000000000.0}, "fermi_level_above_the_conduction_band_bottom_eV": {"300 K": [-0.1, -0.04, 0.02, 0.14], "600 K": [-0.28, -0.16, -0.04, 0.12], "900 K": [-0.49, -0.31, -0.13, 0.08]}, "conductivity_mass_in_electron_masses": {"300 K": [0.71, 0.71, 0.74, 0.94], "600 K": [0.89, 0.89, 0.91, 1.1], "900 K": [1.1, 1.1, 1.1, 1.3]}, "seebeck_mass_in_electron_masses": {"300 K": [2.2, 2.2, 2.3, 2.5], "600 K": [2.4, 2.4, 2.4, 2.4], "900 K": [2.3, 2.3, 2.3, 2.2]}, "highest_power_factor_over_relaxation_time_1e10_W_per_m_K2_s": {"300 K": 20, "600 K": 43, "900 K": 56}, "doping_at_that_power_factor_per_cm3": {"300 K": 3e+20, "600 K": 6e+20, "900 K": 8e+20}, "seebeck_coefficient_at_that_power_factor_microvolt_per_K": {"300 K": -138, "600 K": -163, "900 K": -178}, "gap_of_these_bands_eV": 1.87}, "structure": {"cell": {"a": 5.903, "b": 5.712, "c": 12.747, "beta": 90.1}, "sites": [["Co", "2a", 0.0078, 0, 0.3784], ["Co", "2a", 0.4811, 0.0689, 0.8852], ["Si", "2a", 0.0634, 0.5364, 0.9276], ["Si", "2a", 0.0792, 0.369, 0.4542], ["Si", "2a", 0.1734, 0.5051, 0.1805], ["Si", "2a", 0.3613, 0.9503, 0.4272], ["Si", "2a", 0.3723, 0.9707, 0.7227], ["Si", "2a", 0.473, 0.9375, 0.1717], ["P", "2a", 0.0252, 0.1264, 0.6739], ["P", "2a", 0.124, 0.1423, 0.9264], ["P", "2a", 0.1315, 0.1107, 0.2196], ["P", "2a", 0.3463, 0.5778, 0.6797], ["P", "2a", 0.4134, 0.6973, 0.9506], ["P", "2a", 0.4391, 0.5527, 0.4277]], "relaxed_in": "r²SCAN", "starting_structure": "a calculated one from the Materials Project"}, "ground_state": {"method": "r²SCAN", "program": "dft", "energy_above_hull_meV_per_atom": 0, "magnetic_order": "none"}, "notes_on_the_results": {"notes": ["The bands are r²SCAN's, corrected by a fit to HSE06's own levels at 47 k-points. Near the edges the fit misses a point that is left out of it by about 16 meV, on average.", "The bands have a gap of 1.87 eV, against a gap of 1.48 eV in r²SCAN with spin–orbit coupling.", "Within 0.3 eV of their bottom, the conduction bands have minima at a point near k = (0.4, 0.47, −0.06) (2 valleys, shared by 2 bands), at a point near k = (0.23, 0, 0.08) (2 valleys, 0.02 eV higher), at a point near k = (0, 0.28, 0.5) (2 valleys, 0.13 eV higher), at a point near k = (0.27, 0, −0.47) (2 valleys, 0.15 eV higher) and further off at other points. Here k is in the reciprocal axes of the conventional cell. Near the valence band's top the fit misses one of HSE06's own levels by 102 meV. Valleys with a barrier of under 15 meV between them count as one.", "The undoped values hang on the gap, and the coefficient above all on the assumption that electrons and holes have the same relaxation time. At 900 K they hold only for a perfect crystal, since a real one's defects can outnumber so few carriers. At 900 K the coefficient can be tens of μV/K off, since the sums count no state over 18 kT from the Fermi level. At 300 and 600 K the gap is too wide for the sums to give them."]}, "run_times": {"this_property": ["r²SCAN+SOC single point with band energies, 14 runs (28 atoms, 24 k-points): from 24 s (bands at 4 k-points) to 2.1 min (bands at 79 k-points) on 16 vCPUs (AMD EPYC), summing to 18 min.", "Gaussian-process model of a hybrid's correction to the bands, 4 runs: 5 to 10 s each on 4 vCPUs, summing to 32 s.", "HSE06+SOC single point with band energies, 4 runs (28 atoms, 8 k-points, light settings): from 2.3 min (bands at 9 k-points) to 3.4 min (bands at 12 k-points) on 32 vCPUs (AMD EPYC), summing to 11 min.", "BoltzTraP2, band interpolation and Boltzmann transport (28 atoms, 44 bands, 513 irreducible k-points): 36 s on 4 vCPUs (AMD EPYC).", "BoltzTraP2, band interpolation and search for valleys (28 atoms, 44 bands, 513 irreducible k-points): 17 s on 4 vCPUs (AMD EPYC).", "Together these used 11 vCPU-hours."]}}